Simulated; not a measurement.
{"property": "hyperfine couplings of a paramagnetic defect, as ESR and ENDOR would see them", "host": "cubic BN", "formula": "BN", "defect": "C on a site of N next to C on a site of N", "symbol": "C_N–C_N", "charge": -1, "spin_S": "1/2", "method": "Every coupling is calculated by DFT, and not measured, in the plane-wave PAW program VASP 6.6.1 (a patched build), with the tensors as in Szász, Hornos, Marsman and Gali (Phys. Rev. B 88, 075202). Each is under its method's name: the screened hybrid HSE06; DD-PBE0, an unscreened hybrid with a share of 1/ε∞ = 0.224 of exact exchange (with ε∞ from r²SCAN in our DFT code); the meta-GGA r²SCAN; or the GGA PBEsol. With less exact exchange a trapped carrier tends to spread further. The cell has 216 sites, on r²SCAN's lattice from our DFT code, with the Γ point alone, a cutoff of 400 eV and the PAW files B, C and N. The starting structure and the spin came from an earlier search over sites, shapes and spins, in r²SCAN and HSE06 in our DFT code. HSE06 relaxed it at that spin, aiming at forces under 0.05 eV/Å. Each method was then made self-consistent at that one structure and spin, from HSE06's orbitals. The contact term includes VASP's perturbative term for the core's polarisation at B, C and N, which VASP finds with a GGA's potential in every method. The calculation is scalar-relativistic, with no spin–orbit coupling, and so has no g shift and no orbital term. It has no vibrations either. Nuclear spins, moments and abundances are from EasySpin's table, after Stone (IAEA INDC(NDS)-0658 and 0650).", "lab_check": "For nuclei other than transition-metal guests' own, the method passed its check against 73 measured couplings of 45 centres: HSE06's median error in a coupling's size was 7%, with 65 within 30%. DD-PBE0's was 7%, r²SCAN's 10% and PBEsol's 19%. HSE06's median error in 16 measured quadrupole couplings' sizes was 8%, and 58 of 71 centres had the point group of their source's model. Signs weren't checked, and many of the measured values were read from abstracts or from others' tables. Another 8 measured centres have no finished calculation.", "known_error": "In tests in HSE06 on a few centres, the largest coupling of the atom with the most spin changed by up to 7% in a cell twice as large (5 centres, in SiC, AlN, Si₃N₄ and HfO₂), by up to 3% with a higher cutoff and finer grids (9 centres), and by under 1% when relaxed further (10). In the first two of those tests, weaker couplings changed by up to 11% and 6%. All of those were at the Γ point. For five more centres in smaller cells of InGaZnO₄, In₂O₃ and ZnO, three of them at a mean-value point, the higher cutoff and finer grids changed none by over 4%. In narrower gaps the spin reaches further, and the errors are larger: for Se⁺ in Si, in PBEsol, 512 sites on a mesh changed the nearest Si's coupling by about 20%, and a weaker one by over a factor of two. Each PAW file was tested on a few small radicals or free ions, against all-electron X2C in PySCF in the same functional, with the coupling's operator by our own code. Each isotope below has VASP's error in a for the worst test with s-like spin, and for the worst with pure p or d spin, whose a comes from polarisation alone, where there was such a test. Those errors are percentages of the all-electron HSE06 value, and a positive one lies on the side away from zero. With p or d spin, much of r²SCAN's and PBEsol's difference from HSE06 in a is this error in the core's treatment, so b and the atoms' spins compare the functionals more fairly. The field gradients weren't tested in that way. Quadrupole couplings of B, Zn, Ga, Ge and In may be somewhat off. Searching 61 defects again, with three times the random moves, found a lower state at 7 of their 183 stable charges (4%).", "definitions": "Couplings are for H = S·A·I, with the state's whole spin S, and include the sign of the isotope's magnetic moment. The isotropic part a is the contact term. The axial part b is half of the dipolar principal value of largest size, so an axial tensor has a + 2b along its axis and a − b across it. At g = 2, 28.0 MHz splits a line by 1 mT. Vzz is the electric field gradient's principal value of largest size, and η is |Vxx − Vyy|/|Vzz|. In the methods other than HSE06, b and Vzz are from the principal values whose axes lie nearest to HSE06's. An atom's spin is the net spin, in electrons, of all the space that is nearer to it than to any other atom, so a vacancy's is shared among its neighbours. The parts by angular momentum are those within its PAW sphere, which misses much of a diffuse orbital and can take in some of a neighbour's. Places are in Å from the defect's middle. They and the axes are in the Cartesian frame of the primitive cell below. A small v is a vacancy.", "structure_in_HSE06": {"in_words": "One C lies on a 4-fold site of N, with 4 B at 1.56 to 1.62 Å. One C lies on a 4-fold site of N, with 4 B at 1.56 to 1.62 Å. Those two atoms are 2.49 Å apart.", "atoms_as_element_x_y_z_spin": ["C -0.88 0.88 0.00 0.25", "C 0.88 -0.88 0.00 0.25", "B 1.80 0.02 -0.88 0.00", "B 0.02 1.80 -0.88 0.00", "B -1.80 -0.02 -0.88 0.00", "B -0.02 -1.80 -0.88 0.00", "B -1.79 1.79 0.97 0.07", "B 1.79 -1.79 0.97 0.07", "B 0.00 0.00 1.04 0.13"]}, "spin_on_all_atoms_by_element": {"HSE06": {"B": 0.28, "C": 0.5, "N": 0.22}, "DD-PBE0": {"B": 0.28, "C": 0.5, "N": 0.22}, "r²SCAN": {"B": 0.26, "C": 0.48, "N": 0.26}, "PBEsol": {"B": 0.28, "C": 0.44, "N": 0.28}}, "isotopes": {"¹³C": {"I": "1/2", "γ/2π_MHz/T": 10.708, "natural_abundance_percent": 1.07, "tests_on_radicals": {"with s-like spin": {"all_electron_a_in_HSE06_MHz": 288, "VASP's_error_percent": {"HSE06": 1, "r²SCAN": 9, "PBEsol": 5}}, "with pure p spin": {"all_electron_a_in_HSE06_MHz": 83.2, "VASP's_error_percent": {"HSE06": 5, "r²SCAN": 40, "PBEsol": 19}}, "VASP's_error_in_b_in_HSE06_percent": 3}}, "¹¹B": {"I": "3/2", "γ/2π_MHz/T": 13.663, "Q_barn": 0.04059, "natural_abundance_percent": 80.1, "tests_on_radicals": {"with s-like spin": {"all_electron_a_in_HSE06_MHz": 375, "VASP's_error_percent": {"HSE06": 1, "r²SCAN": 2, "PBEsol": 4}}, "with pure p spin": {"all_electron_a_in_HSE06_MHz": -22.0, "VASP's_error_percent": {"HSE06": 99, "r²SCAN": -81, "PBEsol": 5}}, "VASP's_error_in_b_in_HSE06_percent": 2}}, "¹⁴N": {"I": "1", "γ/2π_MHz/T": 3.078, "Q_barn": 0.02044, "natural_abundance_percent": 99.632, "tests_on_radicals": {"with s-like spin": {"all_electron_a_in_HSE06_MHz": 127, "VASP's_error_percent": {"HSE06": 2, "r²SCAN": 13, "PBEsol": 5}}, "with pure p spin": {"all_electron_a_in_HSE06_MHz": 26.2, "VASP's_error_percent": {"HSE06": 6, "r²SCAN": 67, "PBEsol": 22}}, "VASP's_error_in_b_in_HSE06_percent": 3}}}, "about_the_shells": "No symmetry was imposed on the runs. The approximate point group has those of the crystal's operations that keep the nearby atoms within 0.07 Å (0.2 Å in a flexible network, if its bonds match), and the main spins and their couplings within 15%, in HSE06 or on a mesh if one was run. Spins and tensors are averaged over it, since the supercell and its k-point often have less symmetry than the defect. Where they split like nuclei by more than that, the group found is too low. A shell is the nuclei of one element that lie about as far from the defect's middle and whose principal values match within about 5% of the largest, by symmetry or by chance. Its values are their mean, and its place, neighbours and axis are those of one of them. Only the defect's own atoms, those with the most spin and the most strongly coupled are given, and none that lies nearly as close to the defect's image in the next cell. The values are for one frozen structure, whose spin can be gathered on fewer atoms than ESR finds. A real centre that hops or tunnels between like distortions shows their average, and one on another of the host's sites may differ.", "approximate_point_group": "C2v", "shells": [{"nucleus": "¹³C", "count": 2, "role": "the defect's own and the one with the most spin in HSE06", "place_Å": "-0.88 0.88 0.00", "neighbours": "4 B at 1.56 to 1.62 Å", "spin_on_each_atom": {"HSE06": 0.25, "DD-PBE0": 0.249, "r²SCAN": 0.241, "PBEsol": 0.221}, "spin_in_its_sphere_in_HSE06": {"s": 0.01, "p": 0.17}, "isotropic_a_MHz": {"HSE06": 32.0, "DD-PBE0": 31.1, "r²SCAN": 46.5, "PBEsol": 24.8}, "core's_part_of_a_in_HSE06_MHz": -33.7, "axial_b_MHz": {"HSE06": 31.0, "DD-PBE0": 30.8, "r²SCAN": 30.6, "PBEsol": 26.7}, "principal_values_in_HSE06_MHz": [93.9, 1.02, 0.96], "axis_of_b_in_HSE06": "-0.70 0.70 -0.10"}, {"nucleus": "¹¹B", "count": 2, "place_Å": "-1.79 1.79 0.97", "from_the_nearest_atom_with_the_most_spin_Å": 1.61, "neighbours": "3 N at 1.56 to 1.59 Å and 1 C at 1.61 Å", "spin_on_each_atom": {"HSE06": 0.069, "DD-PBE0": 0.069, "r²SCAN": 0.066, "PBEsol": 0.065}, "spin_in_its_sphere_in_HSE06": {"s": 0.01, "p": 0.048}, "isotropic_a_MHz": {"HSE06": 41.2, "DD-PBE0": 40.9, "r²SCAN": 39.4, "PBEsol": 35.4}, "core's_part_of_a_in_HSE06_MHz": -7.02, "axial_b_MHz": {"HSE06": 8.26, "DD-PBE0": 8.23, "r²SCAN": 8.15, "PBEsol": 7.44}, "principal_values_in_HSE06_MHz": [57.7, 33.1, 32.7], "axis_of_b_in_HSE06": "-0.54 0.54 0.65", "quadrupole_coupling_eQVzz/h_MHz": {"HSE06": -0.88, "DD-PBE0": -0.88, "r²SCAN": -0.94, "PBEsol": -0.92}, "η_in_HSE06": 0.38}, {"nucleus": "¹¹B", "count": 1, "place_Å": "0.00 0.00 1.04", "from_the_nearest_atom_with_the_most_spin_Å": 1.62, "neighbours": "2 N at 1.55 Å and 2 C at 1.62 Å", "spin_on_each_atom": {"HSE06": 0.129, "DD-PBE0": 0.128, "r²SCAN": 0.118, "PBEsol": 0.116}, "spin_in_its_sphere_in_HSE06": {"s": 0.001, "p": 0.111}, "isotropic_a_MHz": {"HSE06": -22.8, "DD-PBE0": -21.6, "r²SCAN": -12.3, "PBEsol": -11.0}, "core's_part_of_a_in_HSE06_MHz": -20.1, "axial_b_MHz": {"HSE06": 16.0, "DD-PBE0": 15.8, "r²SCAN": 15.4, "PBEsol": 13.1}, "principal_values_in_HSE06_MHz": [-40.3, -37.2, 9.14], "axis_of_b_in_HSE06": "0.71 -0.71 0.00", "quadrupole_coupling_eQVzz/h_MHz": {"HSE06": -0.7, "DD-PBE0": -0.69, "r²SCAN": -0.62, "PBEsol": -0.53}, "η_in_HSE06": 0.14}, {"nucleus": "¹¹B", "count": 4, "place_Å": "1.80 0.02 -0.88", "from_the_nearest_atom_with_the_most_spin_Å": 1.56, "neighbours": "1 C at 1.56 Å and 3 N at 1.57 to 1.58 Å", "spin_on_each_atom": {"HSE06": -0.003, "DD-PBE0": -0.003, "r²SCAN": -0.004, "PBEsol": 0.0}, "spin_in_its_sphere_in_HSE06": {"s": -0.002, "p": -0.006}, "isotropic_a_MHz": {"HSE06": -9.86, "DD-PBE0": -9.66, "r²SCAN": -11.9, "PBEsol": -7.25}, "core's_part_of_a_in_HSE06_MHz": 0.98, "axial_b_MHz": {"HSE06": 1.09, "DD-PBE0": 1.08, "r²SCAN": 0.98, "PBEsol": 0.98}, "principal_values_in_HSE06_MHz": [-11.5, -10.4, -7.69], "axis_of_b_in_HSE06": "0.69 0.31 -0.65", "quadrupole_coupling_eQVzz/h_MHz": {"HSE06": -1.67, "DD-PBE0": -1.67, "r²SCAN": -1.73, "PBEsol": -1.64}, "η_in_HSE06": 0.14}, {"nucleus": "¹⁴N", "count": 2, "place_Å": "2.70 -2.70 0.04", "from_the_nearest_atom_with_the_most_spin_Å": 2.58, "neighbours": "4 B at 1.56 to 1.59 Å", "spin_on_each_atom": {"HSE06": 0.034, "DD-PBE0": 0.034, "r²SCAN": 0.037, "PBEsol": 0.035}, "spin_in_its_sphere_in_HSE06": {"s": 0.003, "p": 0.025}, "isotropic_a_MHz": {"HSE06": 7.14, "DD-PBE0": 7.02, "r²SCAN": 8.22, "PBEsol": 5.73}, "core's_part_of_a_in_HSE06_MHz": -1.9, "axial_b_MHz": {"HSE06": 2.15, "DD-PBE0": 2.15, "r²SCAN": 2.33, "PBEsol": 2.15}, "principal_values_in_HSE06_MHz": [11.4, 5.02, 4.97], "axis_of_b_in_HSE06": "0.70 -0.70 -0.14", "quadrupole_coupling_eQVzz/h_MHz": {"HSE06": 0.19, "DD-PBE0": 0.19, "r²SCAN": 0.21, "PBEsol": 0.21}, "η_in_HSE06": 0.27}, {"nucleus": "¹¹B", "count": 2, "place_Å": "-3.60 3.60 0.94", "from_the_nearest_atom_with_the_most_spin_Å": 3.97, "neighbours": "4 N at 1.56 to 1.57 Å", "spin_on_each_atom": {"HSE06": 0.006, "DD-PBE0": 0.006, "r²SCAN": 0.006, "PBEsol": 0.006}, "spin_in_its_sphere_in_HSE06": {"s": 0.001, "p": 0.004}, "isotropic_a_MHz": {"HSE06": 2.69, "DD-PBE0": 2.73, "r²SCAN": 2.93, "PBEsol": 2.62}, "core's_part_of_a_in_HSE06_MHz": -0.67, "axial_b_MHz": {"HSE06": 0.97, "DD-PBE0": 0.98, "r²SCAN": 1.06, "PBEsol": 1.02}, "principal_values_in_HSE06_MHz": [4.63, 1.72, 1.71], "axis_of_b_in_HSE06": "0.60 -0.60 -0.52", "quadrupole_coupling_eQVzz/h_MHz": {"HSE06": -0.09, "DD-PBE0": -0.09, "r²SCAN": -0.1, "PBEsol": -0.09}}, {"nucleus": "¹⁴N", "count": 4, "place_Å": "-2.72 0.90 -1.78", "from_the_nearest_atom_with_the_most_spin_Å": 2.56, "neighbours": "4 B at 1.55 to 1.58 Å", "spin_on_each_atom": {"HSE06": 0.011, "DD-PBE0": 0.011, "r²SCAN": 0.012, "PBEsol": 0.013}, "spin_in_its_sphere_in_HSE06": {"s": 0.001, "p": 0.009}, "isotropic_a_MHz": {"HSE06": 1.73, "DD-PBE0": 1.71, "r²SCAN": 2.0, "PBEsol": 1.45}, "core's_part_of_a_in_HSE06_MHz": -0.68, "axial_b_MHz": {"HSE06": 0.75, "DD-PBE0": 0.76, "r²SCAN": 0.84, "PBEsol": 0.83}, "principal_values_in_HSE06_MHz": [3.23, 1.03, 0.93], "axis_of_b_in_HSE06": "0.62 -0.50 0.60", "quadrupole_coupling_eQVzz/h_MHz": {"HSE06": -0.23, "DD-PBE0": -0.23, "r²SCAN": -0.23, "PBEsol": -0.21}, "η_in_HSE06": 0.14}, {"nucleus": "¹¹B", "count": 4, "place_Å": "1.81 0.01 2.76", "from_the_nearest_atom_with_the_most_spin_Å": 3.05, "neighbours": "4 N at 1.55 to 1.57 Å", "spin_on_each_atom": {"HSE06": 0.003, "DD-PBE0": 0.003, "r²SCAN": 0.003, "PBEsol": 0.004}, "spin_in_its_sphere_in_HSE06": {"p": 0.003}, "isotropic_a_MHz": {"HSE06": 1.09, "DD-PBE0": 1.11, "r²SCAN": 1.06, "PBEsol": 0.95}, "core's_part_of_a_in_HSE06_MHz": -0.52, "axial_b_MHz": {"HSE06": 0.74, "DD-PBE0": 0.74, "r²SCAN": 0.73, "PBEsol": 0.72}, "principal_values_in_HSE06_MHz": [2.58, 0.72, -0.01], "axis_of_b_in_HSE06": "0.61 -0.32 0.72", "quadrupole_coupling_eQVzz/h_MHz": {"HSE06": -0.13, "DD-PBE0": -0.13, "r²SCAN": -0.14, "PBEsol": -0.14}}], "agreement_between_methods": {"about": "Each is against HSE06. The overlap is 1 − Σ|s − s′|/Σ(|s| + |s′|) over all atoms, and is 1 where their spins are the same. The counts and the mean are over the shells above that have a principal value of 5 MHz or more in HSE06, and the mean is of the changes' sizes, in the principal value whose axis lies nearest to that of HSE06's largest. DD-PBE0 has nearly HSE06's share of exact exchange in this host, so their agreement is little test.", "DD-PBE0": {"overlap_of_the_atoms'_spins": 1.0, "shells_with_the_same_sign_of_a": "5 of 5", "same_strongest_shell": true, "mean_change_in_the_largest_principal_value_percent": 2}, "r²SCAN": {"overlap_of_the_atoms'_spins": 0.96, "shells_with_the_same_sign_of_a": "5 of 5", "same_strongest_shell": true, "mean_change_in_the_largest_principal_value_percent": 15}, "PBEsol": {"overlap_of_the_atoms'_spins": 0.92, "shells_with_the_same_sign_of_a": "5 of 5", "same_strongest_shell": true, "mean_change_in_the_largest_principal_value_percent": 20}}, "host_crystal": {"space_group": "F-43m", "primitive_cell_Å": ["1.8049 -1.8049 0.0000", "-1.8049 0.0000 -1.8049", "1.8049 1.8049 0.0000"], "supercell_matrix": [[-3, 0, 3], [-3, 0, -3], [-3, -6, -3]], "nearest_image_Å": 10.8}, "run_times": ["a rough start in PBEsol or PBEsol+U, an HSE06 relaxation, and the couplings in HSE06 and then in the three other methods, in VASP (216 atoms): 2,107 s on 16 vCPUs (AMD EPYC)."]}